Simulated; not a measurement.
{"film": "amorphous Ga–Zn oxide (Ga:Zn = 2:1)", "defect": "two H in an oxygen vacancy", "method": "Plane-wave PAW DFT in VASP 6.6.1, with the potentials In_d, Ga_d_GW, Zn, O and H, at 450 eV, in a periodic amorphous cell of about 72 metal atoms, made self-consistent at the one k-point (¼, ¼, ¼). Each run begins with a rough one in PBEsol, which in a charged cell gives a BRMIX warning, as it starts from neutral atoms. Every run is a single point at a structure that r²SCAN relaxed in our DFT code, in a cell that a learned potential had quenched. A defect's structure is a minimum from a search about one site. It needn't be the lowest there, nor its charge the stable one. The cell has one defect for about 100 O, and a uniform background cancels any charge. Its O are matched to the perfect film's by the least movement, which also names any vacant site, and a distance from the defect is from the nearest of that site and its H. r²SCAN and LAK are meta-GGAs, and HSE06 is a screened hybrid. A quadrupole coupling, as NMR sees it, is C_Q = eQV_zz/h, where V_zz is the largest principal value in size of the electric field gradient at the nucleus, with the atoms at rest and no spin. η is that tensor's asymmetry, from 0 to 1, and near 1 the sign of C_Q means little. Q is 2.85783 for ²H, −25.58 for ¹⁷O, 772 for ¹¹⁵In, 107 for ⁷¹Ga and 122 for ⁶⁷Zn, in mb (Pyykkö, Mol. Phys. 116, 1328, 2018), the last good to 8%. The cores are frozen, so their polarisation is left out. The atoms described are any H, any hydroxyl's O, the nearest metal to any H on metal and, where electrons are trapped, the nearby metal or pair of metals whose spheres gain most s electrons in r²SCAN. Beside an H, those must also match the metals that hold the electrons in our DFT code. If that leaves no O or no metal, the most changed one is added, which is that within 4 Å whose 1s level the defect moves most, up or down. In, Ga and Zn count as bonded to O within 2.65, 2.35 and 2.5 Å, and to H within 2.45, 2.2 and 2.25, and H to O within 1.3.", "film's_making": "The film is modelled by 8 cubic, periodic and stoichiometric cells of 168 atoms, with no surface and no hydrogen of their own. A learned potential cooled each from a melt, at 10 K/ps from 1,900 to 700 K, at no pressure. r²SCAN relaxed the cells to zero pressure, though a cube keeps a shear stress of about 1 GPa, and aged them: it put a vacancy (neutral, and +2) or a proton at each O, or a hydride beside each metal atom, relaxed, undid that and relaxed again, and kept any form that was over 0.04 eV lower with no O–O or metal–metal bond. A wider search can still find lower ones. A sputtered or ALD film isn't made so, and its structure may differ.", "known_errors": "Against PySCF's r²SCAN with all electrons in 11 small molecules, the gradients at In, Ga and Zn were on average 10 to 12% too small with the usual potentials, and 2 to 4% with semicore ones, which free the next s and p shells. With either they were about 4% too small at O, and 3% too large at H. In four cells of amorphous InGaZnO₄, semicore potentials raised In's by 10%, Ga's by 9% and Zn's by 4%. No value here is corrected for that. In five defects' cells with the usual potentials, a cutoff of 600 eV or four k-points moved an element's in r²SCAN by under 1% on average. No larger cell was tried, and no second code has repeated a film.", "lab_check": "Against seven measured couplings of Zn, Ga and O in crystalline oxides and hydroxides, r²SCAN's median miss was 20%, which misses our bar of 15%, LAK's 20% and HSE06's 18%. r²SCAN's were 20 to 26% too small at three Ga, 43% at the one Zn, and up to 17% too large at three O. With semicore potentials, which we tried afterwards, its median miss was 18%. We found none at In or H, or in a film.", "series": "Quadrupole couplings: pairs of H in oxygen vacancies in amorphous Ga–Zn oxide (Ga:Zn = 2:1)", "cell": {"name": "cell 7, site 112", "atoms_with_no_defect": "Ga48 Zn24 O96", "side_Å": 12.9, "film's_density_g/cm³": 5.08}, "charge": "0", "hydrogen_is": "two H on metals", "metals_about_the_vacant_site_in_the_perfect_film": "Ga2Zn", "atoms_within_4_Å_of_the_defect_or_described_below,_by_their_numbers_in_this_cell,_xyz_in_Å": "the vacant site: 0.44 0.37 -0.25; H 167: 0.00 0.00 0.00; H 168: 1.65 0.79 -1.20; Ga 13: -1.55 -0.22 -0.15; Ga 41: 1.68 -0.77 -0.47; Zn 51: 0.13 1.41 -1.74; O 87: 2.22 -0.19 1.29; O 91: 0.92 -2.21 0.62; O 86: -1.81 1.05 -1.49; O 166: -2.07 0.11 1.52; O 122: 3.43 -1.07 -1.10; O 106: 0.68 1.07 -3.60; O 107: 0.88 -1.54 -2.13; Ga 8: 1.41 -0.59 -3.64; O 164: 2.98 3.34 -1.21; O 137: -2.05 -1.81 -0.95; O 108: 0.01 3.17 -1.04; Ga 38: 1.51 3.60 -0.15; Ga 34: 1.08 -1.48 2.38; Ga 36: 1.89 1.30 2.26; O 161: 1.51 2.91 1.53; O 82: 0.83 0.22 3.40; Zn 48: -1.36 0.32 3.29; O 95: 3.18 -0.93 -4.01; Ga 42: 4.86 -0.76 -0.05; Ga 6: 1.16 2.66 -4.41; O 159: -0.52 -1.99 3.21; Ga 22: 0.14 -3.83 0.65; Zn 65: 3.95 -2.15 -2.60; O 127: 1.33 4.12 -3.35; O 119: 5.17 0.88 0.69", "nuclei": [{"nucleus": "²H of atom 167", "is": "an H on metal", "neighbours_(and_how_many_O_each_metal_has)": "Ga at 1.57 Å (3 O), Ga at 1.91 Å (4 O), Zn at 2.24 Å (3 O); nearest O at 2.47 and 2.57 Å; H at 2.18 Å", "C_Q_MHz": {"r²SCAN": 0.088, "LAK": 0.092, "HSE06": 0.09}, "η": {"r²SCAN": 0.04, "LAK": 0.04, "HSE06": 0.04}}, {"nucleus": "²H of atom 168", "is": "an H on metal", "neighbours_(and_how_many_O_each_metal_has)": "Ga at 1.72 Å (4 O), Zn at 1.73 Å (3 O); nearest O at 2.58 and 2.60 Å; H at 2.18 Å", "C_Q_MHz": {"r²SCAN": 0.053, "LAK": 0.055, "HSE06": 0.055}, "η": {"r²SCAN": 0.38, "LAK": 0.36, "HSE06": 0.38}}, {"nucleus": "¹⁷O of atom 91", "is": "the most changed O within 4 Å", "neighbours_(and_how_many_O_each_metal_has)": "Ga at 1.80 Å (4 O), Ga at 1.91 Å (5 O), Ga at 1.96 Å (4 O)", "from_the_defect_Å": 2.47, "in_the_perfect_film": "Ga at 1.83 Å (4 O), Ga at 1.89 Å (4 O), Ga at 1.91 Å (5 O)", "moved_from_there_Å": 0.21, "in_the_perfect_film_in_r²SCAN": {"C_Q_MHz": 5.75, "η": 0.22}, "C_Q_MHz": {"r²SCAN": 5.29, "LAK": 4.91, "HSE06": 5.49}, "η": {"r²SCAN": 0.6, "LAK": 0.61, "HSE06": 0.6}}, {"nucleus": "⁷¹Ga of atom 13", "is": "the nearest metal to an H on metal", "neighbours": "O at 1.78, 1.85 and 1.86 Å; H at 1.57 Å; nearest metal Zn at 2.83 Å", "from_the_defect_Å": 1.57, "in_the_perfect_film": "O at 1.79, 1.86, 1.86 and 1.88 Å; nearest metal Zn at 2.72 Å", "moved_from_there_Å": 0.22, "in_the_perfect_film_in_r²SCAN": {"C_Q_MHz": 18.6, "η": 0.62}, "C_Q_MHz": {"r²SCAN": 15.2, "LAK": 15.2, "HSE06": 15.9}, "η": {"r²SCAN": 0.73, "LAK": 0.77, "HSE06": 0.78}}, {"nucleus": "⁷¹Ga of atom 41", "is": "the nearest metal to an H on metal", "neighbours": "O at 1.88, 1.93, 1.96 and 2.00 Å; H at 1.72 and 1.91 Å; nearest metal Zn at 2.97 Å", "from_the_defect_Å": 1.7, "in_the_perfect_film": "O at 1.84, 1.88, 1.91, 1.97 and 2.02 Å; nearest metal Ga at 2.94 Å", "moved_from_there_Å": 0.21, "in_the_perfect_film_in_r²SCAN": {"C_Q_MHz": -17.4, "η": 0.55}, "C_Q_MHz": {"r²SCAN": -7.3, "LAK": -7.2, "HSE06": -7.5}, "η": {"r²SCAN": 0.46, "LAK": 0.45, "HSE06": 0.48}}], "other_atoms_within_4_Å": {"columns": "the atom (and its neighbours), its distance from the defect in Å, C_Q in MHz in the perfect film in r²SCAN, the same here in r²SCAN, LAK and HSE06, and η here in r²SCAN", "rows": ["Zn 51 (3 O and 2 H, was 4 O) 1.73 16.1 20.0 20.2 20.1 0.71", "O 87 (Ga3) 2.43 -3.91 -3.03 -2.81 -3.18 0.67", "O 86 (Ga2Zn) 2.57 5.18 5.46 5.12 5.63 0.78", "O 166 (GaZn2) 2.57 -4.41 -4.50 -4.23 -4.68 0.86", "O 122 (Ga2Zn) 2.58 3.98 5.53 5.12 5.73 0.40", "O 106 (Ga2Zn) 2.60 5.42 5.00 4.64 5.15 0.84", "O 107 (Ga3) 2.63 5.71 5.36 5.03 5.55 0.43", "Ga 8 (4 O) 2.81 15.8 15.1 15.2 15.6 0.90", "O 164 (Ga3) 2.88 3.95 4.22 3.96 4.32 0.21", "O 137 (Ga2Zn) 2.89 4.69 4.82 4.45 5.02 0.11", "O 108 (GaZn2, was GaZn3) 2.90 3.76 4.29 4.01 4.46 0.05", "Ga 38 (4 O) 3.00 12.3 13.3 13.3 13.8 0.30", "Ga 34 (5 O, was 4 O) 3.00 -18.1 -11.7 -11.8 -12.3 0.46", "Ga 36 (4 O) 3.05 -23.2 -21.4 -21.3 -22.3 0.54", "O 161 (Ga2Zn) 3.28 -4.40 -4.39 -4.09 -4.58 0.71", "O 82 (Ga3Zn) 3.51 3.44 2.58 2.44 2.69 0.79", "Zn 48 (5 O, was 4 O) 3.58 34.8 15.2 15.6 15.6 0.60", "O 95 (Ga2Zn) 3.64 5.04 5.05 4.70 5.17 0.46", "Ga 42 (4 O, was 5 O) 3.75 25.1 18.6 18.6 19.1 0.73", "Ga 6 (4 O) 3.75 10.5 10.3 10.3 10.8 0.85", "O 159 (Ga2Zn, was Ga2) 3.81 -5.15 -5.25 -4.89 -5.49 0.87", "Ga 22 (4 O) 3.89 8.4 9.3 9.3 9.7 0.52", "Zn 65 (4 O) 3.98 33.8 31.5 32.0 31.5 0.43", "O 127 (Ga2Zn) 3.98 5.42 5.67 5.29 5.86 0.26", "O 119 (Ga3) 4.00 5.09 5.08 4.75 5.25 0.86"]}, "run_times": ["r²SCAN ground state, with core levels and field gradients, in VASP, 2 runs (168 to 169 atoms): 568 to 572 s each on 16 vCPUs (AMD EPYC).", "LAK ground state, with core levels and field gradients, in VASP (169 atoms): 455 s on 16 vCPUs (AMD EPYC).", "HSE06 ground state, with core levels and field gradients, in VASP (169 atoms): 2,801 s on 16 vCPUs (AMD EPYC)."]}